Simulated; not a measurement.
{"formula": "K2SnO2", "space_group": "P2_12_12_1", "property": "band gap", "method": {"name": "HSE06, without phonons or spin–orbit coupling, but for the values that name the coupling", "program": "dft", "known_error": "In our tests on 31 oxides and halides of Zn, Cd, Ga, In, Ge, Sn or Sb, HSE06's gap was nearly always narrower than the measured one, by 0.55 eV on average."}, "notes": ["The change that spin–orbit coupling makes to the gap is from HSE06 made self-consistent with it."], "values": {"band_gap_eV": 3.17, "gap_type": "direct", "valence_top_at": "Γ", "conduction_bottom_at": "Γ", "least_direct_gap_eV": 3.17, "band_gap_with_spin_orbit_eV": 3.17, "least_direct_gap_with_spin_orbit_eV": 3.17}, "structure": {"cell": {"a": 5.574, "b": 7.226, "c": 10.799}, "sites": [["K", "4a", -0.0007, 0.1367, 0.2372], ["K", "4a", 0.0068, 0.1129, 0.9176], ["Sn", "4a", 0.0092, 0.608, 0.94], ["O", "4a", 0.0132, 0.4091, 0.0694], ["O", "4a", 0.1308, 0.3159, 0.4487]], "relaxed_in": "r²SCAN", "starting_structure": "a calculated one from the Materials Cloud three-dimensional crystals database, as copied in the data set Massive Atomic Diversity"}, "ground_state": {"method": "r²SCAN", "program": "dft", "energy_above_hull_meV_per_atom": 0, "band_gap_eV": 2.67, "band_gap_with_spin_orbit_eV": 2.67, "magnetic_order": "none"}, "run_times": {"this_property": ["HSE06 single point with band energies (20 atoms, 24 k-points, bands at 3 k-points): 39 s on 16 vCPUs (AMD EPYC).", "HSE06 single point (20 atoms, 12 k-points): 20 s on 16 vCPUs (AMD EPYC).", "HSE06+SOC single point (20 atoms, 12 k-points): 1.9 min on 16 vCPUs (AMD EPYC).", "Together these used 45 vCPU-minutes."]}}